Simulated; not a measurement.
{"formula": "Cs2CaCdP2", "space_group": "P-4m2", "property": "spin–orbit splittings at the band edges", "method": {"name": "r²SCAN with spin–orbit coupling", "program": "dft", "known_error": "In our tests on 11 semiconductors with no atom heavier than tellurium, r²SCAN's split-off energies were typically 5% under the measured ones (in Carrier and Wei, arXiv:cond-mat/0403409), while its gaps are usually too narrow, and its spin splittings have had only one test against measurement (Sakano et al., arXiv:1205.3005)."}, "notes": ["The bands, and so the gap, were made self-consistent with spin–orbit coupling, with no atom moved.", "The remaining notes are on the crystal's structure and ground state.", "The gap in r²SCAN+rVV10 is typically 20 to 30% too narrow, by our tests."], "structure": {"cell": {"a": 4.729, "c": 8.316}, "sites": [["Cs", "2g", 0, 0.5, 0.3638], ["Ca", "1a", 0, 0, 0], ["Cd", "1b", 0.5, 0.5, 0], ["P", "2g", 0, 0.5, 0.8195]], "relaxed_in": "r²SCAN+rVV10", "starting_structure": "a calculated one from the Open Quantum Materials Database"}, "values": {"r²SCAN_gap_without_the_coupling_eV": 1.45, "r²SCAN_gap_with_the_coupling_eV": 1.42, "valence_top_at": "Z", "conduction_bottom_at": "Γ", "valence_spin_splitting_meV": 0, "valence_spin_splitting_coefficient_α_eV_Å": "under 0.05", "conduction_spin_splitting_meV": 0, "conduction_spin_splitting_coefficient_α_eV_Å": "under 0.05"}, "ground_state": {"method": "r²SCAN+rVV10", "program": "dft", "energy_above_hull_meV_per_atom": 0, "magnetic_order": "none"}, "notes_on_the_results": {"notes": ["Without the coupling, neither edge is a threefold level that lies clear of the other bands, so no split-off energy is given.", "Spins at the valence edge: the band's two branches lie within 1 meV of each other. Near Z they have no splitting that is linear in k, or one with a coefficient under 0.05 eV Å. The fit gives about 0.020, which is too small to be resolved here.", "Spins at the conduction edge: the band's two branches lie within 1 meV of each other. Near Γ they have no splitting that is linear in k, or one with a coefficient under 0.05 eV Å."]}, "run_times": {"this_property": ["r²SCAN single point, 2 runs (6 atoms): 8 s (75 k-points) and 10 s (192 k-points) on 4 vCPUs.", "r²SCAN single point with band energies, 3 runs (6 atoms, 75 k-points): from 10 s (bands at 12 k-points) to 19 s (bands at 59 k-points) on 4 vCPUs (AMD EPYC), summing to 39 s.", "r²SCAN+SOC single point with band energies (6 atoms, 75 k-points, with a search for the band edges over many further k-points): 13 s on 16 vCPUs (AMD EPYC).", "Together these used 7.3 vCPU-minutes."]}}